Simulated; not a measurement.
{"formula": "C7H6CdN4S2", "space_group": "P2_1/c", "property": "orbital make-up of the electronic states", "method": {"name": "r²SCAN+rVV10, with Löwdin's projections of the states", "program": "our DFT code", "known_error": "In our tests on 61 crystals, our DFT code and VASP agreed within 0.05 eV on a centre and 1 point on a share nine times in ten, but another choice of orbitals often changes a share by 10 to 60% of itself, and typically moves a centre by 0.1 eV, or by 0.3 for an early metal's d and 0.7 for a metal's p."}, "notes": ["Our DFT code projects the states on free atoms' orbitals, made orthogonal by Löwdin's method, and our own script averages over energy, so counts and shares are approximate.", "A shell's centre is the mean energy of the middle 80% of its filled states, over all its element's atoms, and its marks are the means around their 10% and 90% points. Its count includes its share of the bonds, so a formally empty shell has one too.", "What a shell has below the lowest energy that is counted, as in the 2s bands of N, O and F, is left out, so its count can be short.", "In our tests against measurement (in arXiv:1505.05245 and arXiv:2007.11150), r²SCAN put the d states of Zn and Cd 1.6 to 3.2 eV too high.", "Energies are from the valence-band top, and states are counted down to −12 eV, or −17 for Cd 4d. A shell may have gaps between its marks, so its centre is a mean and needn't be a level. Weight in a distant band can pull a mark far out, and the centre too.", "The shares of the highest filled and the lowest empty state are means over any states that are degenerate with them. Those within 0.3 eV can differ, since a flatter band nearby can outweigh that state.", "The rest of the states lies in shells that aren't named, such as most elements' outer s, or in no orbital, as between the atoms. Most metals' empty p shells aren't projected on, so their neighbours' counts and shares take in part of that weight.", "The remaining notes are on the crystal's structure and ground state.", "The gap in r²SCAN+rVV10 is typically 20 to 30% too narrow, by our tests."], "values": {"filled_shells": {"Cd 4d": {"electrons_per_atom": 10.0, "centre_eV": -6.87, "lower_mark_eV": -7.7, "upper_mark_eV": -5.2}, "C 2p": {"electrons_per_atom": 2.6, "centre_eV": -4.93, "lower_mark_eV": -9.3, "upper_mark_eV": -1.9}, "N 2p": {"electrons_per_atom": 3.7, "centre_eV": -3.85, "lower_mark_eV": -8.3, "upper_mark_eV": -0.6}, "H 1s": {"electrons_per_atom": 0.7, "centre_eV": -5.63, "lower_mark_eV": -9.9, "upper_mark_eV": -3.1}, "S 3p": {"electrons_per_atom": 4.4, "centre_eV": -1.83, "lower_mark_eV": -5.9, "upper_mark_eV": -0.1}}, "shares_within_0.3_eV_of_the_valence_band_top_percent": {"S 3p": 65, "N 2p": 28, "C 2p": 3, "Cd 4d": 2, "the rest": 3}, "shares_within_0.3_eV_of_the_conduction_band_bottom_percent": {"N 2p": 53, "C 2p": 41, "H 1s": 1, "S 3p": 1, "the rest": 5}, "shares_of_the_highest_filled_state_percent": {"S 3p": 64, "N 2p": 27, "C 2p": 4, "Cd 4d": 3, "H 1s": 1, "the rest": 3}, "shares_of_the_lowest_empty_state_percent": {"N 2p": 52, "C 2p": 41, "H 1s": 1, "S 3p": 1, "the rest": 5}}, "structure": {"cell": {"a": 8.218, "b": 9.474, "c": 14.899, "beta": 119.24}, "sites": [["Cd", "4e", 0.2308, 0.2175, 0.3772], ["C", "4e", 0.1059, 0.2075, 0.5527], ["C", "4e", 0.1056, 0.2288, 0.6443], ["C", "4e", 0.1754, 0.5572, 0.2901], ["C", "4e", 0.334, 0.1261, 0.0996], ["C", "4e", 0.3348, 0.1025, 0.1927], ["C", "4e", 0.3241, 0.614, 0.9784], ["C", "4e", 0.4622, 0.5028, 0.7685], ["N", "4e", 0.2008, 0.0452, 0.8394], ["N", "4e", 0.2206, 0.1787, 0.2143], ["N", "4e", 0.2225, 0.2207, 0.0314], ["N", "4e", 0.2624, 0.5061, 0.9374], ["H", "4e", 0.0126, 0.1326, 0.4959], ["H", "4e", 0.0125, 0.1702, 0.6626], ["H", "4e", 0.406, 0.5411, 0.8168], ["H", "4e", 0.4275, 0.0682, 0.0809], ["H", "4e", 0.4022, 0.5461, 0.1821], ["H", "4e", 0.4838, 0.5919, 0.7291], ["S", "4e", 0.1484, 0.7009, 0.2238], ["S", "4e", 0.3994, 0.7331, 0.5331]], "relaxed_in": "r²SCAN+rVV10", "starting_structure": "a measured one from the Crystallography Open Database"}, "ground_state": {"method": "r²SCAN+rVV10", "program": "our DFT code", "energy_above_hull_meV_per_atom": 240, "magnetic_order": "none"}, "run_times": {"this_property": ["Our DFT code, r²SCAN+rVV10 single point with density of states (80 atoms, 3×3×3 k-mesh, 210-point k-mesh for the density of states): 3.9 min on 16 vCPUs (AMD EPYC)."]}}